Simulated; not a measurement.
{"formula": "Ba6Os2ON6", "space_group": "R-3", "property": "phonon spectrum", "method": {"name": "harmonic phonons by finite displacements in r²SCAN", "program": "The DFT code for the forces and phonopy 4.13 for the interpolation, with our own scripts for the force constants and sums", "known_error": "In our tests on crystals that r²SCAN makes magnetic metals, the highest optical frequency at Γ, without any longitudinal shift, was typically 4% from the measured one and at worst 19% (12 crystals), but it gave a stable ferromagnet (hcp Co) a large imaginary mode in two programs."}, "notes": ["The force constants are from frozen waves at 8 distinct wavevectors, on a superlattice that is at least 14 Å across.", "The k-mesh stands for a supercell 44 Å across, and not the 48 or more that we aim at in a metal, to keep within our limits on one calculation's memory and time.", "Its magnetic state has less symmetry than its space group, as has any distortion that comes with it, which can split modes, and where it makes two kinds of one named point, the softer is listed.", "The electrons are smeared by 0.15 eV, which weakens any anomaly that comes from the Fermi surface.", "The sums over the modes are given whether or not the crystal survives to each temperature, and leave out anharmonicity, thermal expansion, the electrons' part and the spins' part.", "The k-points can move a metal's low modes far: in our tests a denser mesh raised one by half in one metal, and made a large imaginary one real in another.", "The spectrum is that of this magnetic state, and weak moments that the real metal lacks could hide an instability.", "An instability that the Fermi surface causes between the calculated wavevectors could be missed, as could a weak one to a uniform strain.", "The Debye temperature is that of a Debye spectrum with the same mean frequency, and can lie far from the usual one, which rests on the sound waves.", "The dispersion's lines are in the reciprocal axes of the conventional cell, and run from Γ up to the wave that doubles the primitive cell. A point with * is interpolated, which is least sure for the lowest branches, and can make a real mode imaginary. The moments make some equivalent directions unlike. Each line is only one of those, and its indices don't say which.", "Wavevectors q are in the reciprocal axes of the conventional cell.", "The values leave out spin–orbit coupling.", "The remaining notes are on the crystal's structure and ground state.", "The magnetic orders were compared without spin–orbit coupling, which is strong on Os, and can change which is lowest.", "r²SCAN can give a metal moments that are too large, or that the real one lacks, and can choose the wrong order."], "caution": "Some of these results are doubtful; see the notes after them.", "values": {"has_imaginary_modes": false, "highest_frequency_cm-1": 887, "optical_frequencies_at_gamma_cm-1": [48, 51, 61, 63, 68, 70, 70, 72, 83, 86, 88, 93, 96, 107, 108, 109, 125, 128, 131, 135, 146, 170, 179, 185, 188, 195, 197, 203, 212, 237, 260, 267, 277, 279, 287, 294, 618, 650, 655, 687, 755, 887], "frequencies_at_zone_boundary_cm-1": {"q = (1/2, 0, 1/2)": [36, 43, 47, 54, 55, 61, 65, 65, 75, 79, 81, 82, 88, 89, 93, 93, 100, 102, 118, 119, 122, 132, 132, 142, 169, 171, 187, 199, 200, 210, 213, 240, 243, 261, 262, 269, 276, 291, 330, 630, 632, 665, 712, 787, 788], "q = (0, 1/2, 1)": [36, 41, 55, 55, 65, 66, 70, 70, 73, 75, 78, 82, 85, 88, 94, 96, 108, 109, 110, 123, 124, 127, 130, 140, 171, 184, 190, 193, 199, 206, 209, 216, 241, 252, 258, 280, 281, 286, 297, 639, 660, 678, 685, 772, 785], "q = (0, 0, 3/2)": [39, 39, 40, 45, 50, 66, 68, 71, 77, 79, 81, 82, 92, 94, 95, 96, 101, 101, 109, 128, 129, 131, 131, 135, 175, 181, 186, 192, 193, 197, 212, 221, 246, 253, 267, 279, 294, 295, 318, 654, 656, 672, 681, 783, 791]}, "dispersion_cm-1": {"(ζ, 0, 0)": {"ζ = 0": [0, 0, 0, 48, 51, 61, 63, 68, 70, 70, 72, 83, 86, 88, 93, 96, 107, 108, 109, 125, 128, 131, 135, 146, 170, 179, 185, 188, 195, 197, 203, 212, 237, 260, 267, 277, 279, 287, 294, 618, 650, 655, 687, 755, 887], "ζ = 3/4*": [38, 45, 50, 53, 57, 61, 66, 67, 75, 76, 80, 82, 85, 87, 92, 98, 103, 109, 112, 122, 125, 127, 130, 140, 173, 177, 183, 194, 195, 203, 220, 224, 239, 261, 269, 276, 286, 290, 305, 629, 656, 673, 705, 765, 809], "ζ = 3/2": [36, 41, 55, 55, 65, 66, 70, 70, 73, 75, 78, 82, 85, 88, 94, 96, 108, 109, 110, 123, 124, 127, 130, 140, 171, 184, 190, 193, 199, 206, 209, 216, 241, 252, 258, 280, 281, 286, 297, 639, 660, 678, 685, 772, 785]}, "(ζ, ζ, 0)": {"ζ = 0": [0, 0, 0, 48, 51, 61, 63, 68, 70, 70, 72, 83, 86, 88, 93, 96, 107, 108, 109, 125, 128, 131, 135, 146, 170, 179, 185, 188, 195, 197, 203, 212, 237, 260, 267, 277, 279, 287, 294, 618, 650, 655, 687, 755, 887], "ζ = 1/3*": [42, 44, 53, 54, 61, 63, 69, 70, 73, 76, 78, 79, 84, 87, 90, 96, 105, 107, 115, 118, 124, 128, 131, 142, 168, 177, 189, 195, 201, 208, 216, 228, 241, 258, 265, 272, 281, 283, 312, 625, 658, 675, 707, 770, 785], "ζ = 1/2": [39, 45, 53, 54, 58, 61, 69, 70, 72, 77, 78, 84, 87, 92, 96, 97, 104, 107, 111, 120, 124, 127, 129, 141, 163, 181, 190, 199, 199, 211, 213, 229, 231, 253, 272, 272, 279, 281, 297, 639, 647, 680, 697, 765, 787]}, "(0, 0, ζ)": {"ζ = 0": [0, 0, 0, 48, 51, 61, 63, 68, 70, 70, 72, 83, 86, 88, 93, 96, 107, 108, 109, 125, 128, 131, 135, 146, 170, 179, 185, 188, 195, 197, 203, 212, 237, 260, 267, 277, 279, 287, 294, 618, 650, 655, 687, 755, 887], "ζ = 3/4*": [27, 29, 44, 49, 51, 62, 64, 68, 71, 73, 80, 82, 82, 83, 90, 102, 106, 107, 107, 127, 128, 132, 133, 141, 171, 176, 184, 192, 195, 201, 206, 218, 241, 254, 268, 278, 287, 292, 307, 627, 655, 662, 688, 761, 850], "ζ = 3/2": [39, 39, 40, 45, 50, 66, 68, 71, 77, 79, 81, 82, 92, 94, 95, 96, 101, 101, 109, 128, 129, 131, 131, 135, 175, 181, 186, 192, 193, 197, 212, 221, 246, 253, 267, 279, 294, 295, 318, 654, 656, 672, 681, 783, 791]}}, "density_of_states": {"bin_width_cm-1": 50, "percent_of_modes": [5, 30, 18, 11, 9, 11, 2, 0, 0, 0, 0, 0, 3, 5, 1, 3, 1, 0]}, "mean_frequency_cm-1": 217, "mean_frequency_by_element_cm-1": {"Ba": 88, "Os": 131, "O": 251, "N": 370}, "debye_temperature_of_the_mean_frequency_K": 417, "widest_gap_cm-1": 274, "branch_groups": [{"branches": 24, "range_cm-1": [0, 146], "kinetic_energy_percent": {"Ba": 74, "Os": 22}}, {"branches": 15, "range_cm-1": [163, 330], "kinetic_energy_percent": {"N": 75, "O": 19}}, {"branches": 4, "range_cm-1": [604, 722], "kinetic_energy_percent": {"N": 92}}, {"branches": 2, "range_cm-1": [755, 887], "kinetic_energy_percent": {"N": 98}}], "zero_point_energy_meV_per_atom": 40.4, "vibrational_free_energy_meV_per_atom": {"50 K": 40, "100 K": 35, "200 K": 14, "298 K": -17, "600 K": -153, "1000 K": -390}, "vibrational_entropy_J_per_K_mol_atoms": {"50 K": 5.3, "100 K": 13.6, "200 K": 26.0, "298 K": 34.4, "600 K": 50.5, "1000 K": 62.9}, "isochoric_heat_capacity_J_per_K_mol_atoms": {"50 K": 8.8, "100 K": 15.2, "200 K": 20.0, "298 K": 21.9, "600 K": 24.0, "1000 K": 24.6}, "isochoric_specific_heat_at_298_K_J_per_g_K": 0.252, "mean_on_site_force_constant_N_per_m": {"Ba": 74, "Os": 404, "O": 62, "N": 159}, "rms_displacement_along_one_axis_at_298_K_Å": {"Ba": 0.107, "Os": 0.083, "O": 0.109, "N": 0.118}, "rms_displacement_along_one_axis_at_0_K_Å": {"Ba": 0.041, "Os": 0.032, "O": 0.067, "N": 0.07}, "rms_displacement_by_axis_at_298_K_Å": {"Ba": {"c": 0.117, "perpendicular to c": 0.102}, "Os": {"c": 0.094, "perpendicular to c": 0.077}, "O": {"c": 0.116, "perpendicular to c": 0.105}, "N": {"c": 0.133, "perpendicular to c": 0.11}}}, "structure": {"cell": {"a": 8.087, "c": 17.32}, "sites": [["Ba", "18f", 0.0146, 0.4317, 0.7482], ["Os", "6c", 0, 0, 0.2492], ["O", "3a", 0, 0, 0], ["N", "18f", 0.0061, 0.2277, 0.2486]], "relaxed_in": "r²SCAN", "starting_structure": "a calculated one from the Materials Project"}, "ground_state": {"method": "r²SCAN", "program": "dft", "energy_above_hull_meV_per_atom": 0, "magnetic_order": "ferromagnetic", "kind_of_order_is_decided_in_this_method": false}, "notes_on_the_results": {"notes": ["The zone's boundary is listed only where a wave doubles the cell. The softest mode there has 84% of its kinetic energy on Ba and 12% on Os, and moves the atoms mostly along c. Ba moves furthest.", "It's calculated as a metal, without LO–TO splitting, so if the real crystal has a gap, the top of each band of modes may be too low.", "The forces are those of its calculated ferromagnetic order at 0 K.", "The remaining notes are on the crystal's structure and ground state.", "The magnetic order is undecided, since the lowest states are too close to rank with confidence.", "A distortion to a lower symmetry strains the crystal by up to 0.6% and shifts atoms by up to 0.04 Å, which is averaged out in the structure that is given."]}, "run_times": {"this_property": ["r²SCAN single point, 217 runs (spin-polarised): from 35 s (15 atoms, 6×6×6 k-mesh) to 10 min (30 atoms, 108 k-points) on 16 vCPUs, summing to 12 h.", "phonopy, phonon spectrum and thermal properties from given force constants (15 atoms): 3 s on 4 vCPUs (AMD EPYC).", "phonopy, phonon density of states from given force constants (15 atoms): 1 s on 4 vCPUs (AMD EPYC).", "phonopy, phonon dispersion from given force constants (15 atoms): 1 s on 4 vCPUs (AMD EPYC).", "Together these used 195 vCPU-hours."]}}